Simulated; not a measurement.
{"formula": "ErPS", "space_group": "Pnma", "property": "infrared spectrum", "method": {"name": "r²SCAN, from the harmonic vibrations at Γ and the Born charges", "program": "our DFT code", "known_error": "In our tests of r²SCAN on 200 measured infrared and Raman lines of 41 crystals, half of the frequencies were within 1.6% and nine in ten within 7%, soft ones worst, but no intensity was compared with a measurement; none of those tests used our PAW files with 4f in the core."}, "notes": ["By symmetry, the optical modes are 11Ag + 7B1g + 11B2g + 7B3g, seen in Raman spectra alone; 10B1u + 6B2u + 10B3u, seen in infrared spectra alone; and 7Au, seen in neither.", "Only a few kinds of bond are examined in naming a mode's motion, so it may also stretch others.", "The lines are at their harmonic, transverse frequencies. Stability away from Γ wasn't calculated. Intensities are areas, averaged over directions and for a mole of the formula as it's written. A relative one has the largest as 100, and is null where symmetry forbids the line. Brackets give the direction of the field that is absorbed. Only the main shares of the kinetic energy are given.", "The remaining notes are on the crystal's structure and ground state.", "Er is calculated as trivalent, with its 4f electrons held in the core, so their moment and levels are left out. Its PAW file is pslibrary's, regenerated with an added f projector that was set by agreement with VASP."], "caution": "Some of these results are doubtful; see the notes after them.", "structure": {"cell": {"a": 5.305, "b": 5.275, "c": 16.562}, "sites": [["Er", "4c", 0.0124, 0.25, 0.1464], ["Er", "4c", 0.4853, 0.25, 0.8618], ["P", "8d", 0.208, 0.5364, 0.9974], ["S", "4c", 0.009, 0.25, 0.3156], ["S", "4c", 0.4867, 0.25, 0.6889]], "relaxed_in": "r²SCAN", "starting_structure": "a calculated one from the Materials Project"}, "values": {"infrared_active_lines": 26, "strongest_line_cm-1": 238, "its_intensity_km_per_mol": 282, "total_intensity_km_per_mol": 965, "highest_polar_longitudinal_frequency_cm-1": 396, "lines": [{"frequency_cm-1": 44, "symmetry": "B1g", "relative_intensity": null, "raman_active": true, "kinetic_energy": "Er 84%, S 15%"}, {"frequency_cm-1": 44, "symmetry": "Ag", "relative_intensity": null, "raman_active": true, "kinetic_energy": "Er 85%, S 15%"}, {"frequency_cm-1": 57, "symmetry": "B1u (∥ c)", "relative_intensity": 0, "raman_active": false, "kinetic_energy": "Er 76%, P 19%"}, {"frequency_cm-1": 58, "symmetry": "Au", "relative_intensity": null, "raman_active": false, "kinetic_energy": "Er 74%, P 20%"}, {"frequency_cm-1": 73, "symmetry": "B2g", "relative_intensity": null, "raman_active": true, "kinetic_energy": "Er 94%"}, {"frequency_cm-1": 74, "symmetry": "B3g", "relative_intensity": null, "raman_active": true, "kinetic_energy": "Er 94%"}, {"frequency_cm-1": 86, "symmetry": "B2g", "relative_intensity": null, "raman_active": true, "kinetic_energy": "Er 95%"}, {"frequency_cm-1": 86, "symmetry": "B3u (∥ a)", "relative_intensity": 0, "raman_active": false, "kinetic_energy": "Er 93%"}, {"frequency_cm-1": 88, "symmetry": "Ag", "relative_intensity": null, "raman_active": true, "kinetic_energy": "Er 97%"}, {"frequency_cm-1": 89, "symmetry": "B1u (∥ c)", "relative_intensity": 0, "raman_active": false, "kinetic_energy": "Er 95%"}, {"frequency_cm-1": 91, "symmetry": "B3u (∥ a)", "relative_intensity": 0, "raman_active": false, "kinetic_energy": "Er 83%, P 15%"}, {"frequency_cm-1": 96, "symmetry": "Au", "relative_intensity": null, "raman_active": false, "kinetic_energy": "P 83%, Er 17%"}, {"frequency_cm-1": 98, "symmetry": "B2u (∥ b)", "relative_intensity": 22, "raman_active": false, "kinetic_energy": "P 87%"}, {"frequency_cm-1": 98, "symmetry": "B2g", "relative_intensity": null, "raman_active": true, "kinetic_energy": "Er 88%"}, {"frequency_cm-1": 109, "symmetry": "Ag", "relative_intensity": null, "raman_active": true, "kinetic_energy": "Er 95%"}, {"frequency_cm-1": 109, "symmetry": "Au", "relative_intensity": null, "raman_active": false, "kinetic_energy": "Er 86%"}, {"frequency_cm-1": 113, "symmetry": "B2g", "relative_intensity": null, "raman_active": true, "kinetic_energy": "Er 97%"}, {"frequency_cm-1": 114, "symmetry": "B2u (∥ b)", "relative_intensity": 2, "raman_active": false, "kinetic_energy": "Er 90%"}, {"frequency_cm-1": 115, "symmetry": "B3u (∥ a)", "relative_intensity": 0, "raman_active": false, "kinetic_energy": "Er 78%, P 18%"}, {"frequency_cm-1": 116, "symmetry": "B1u (∥ c)", "relative_intensity": 0, "raman_active": false, "kinetic_energy": "Er 75%, P 23%"}, {"frequency_cm-1": 116, "symmetry": "B3g", "relative_intensity": null, "raman_active": true, "kinetic_energy": "Er 93%"}, {"frequency_cm-1": 119, "symmetry": "B1g", "relative_intensity": null, "raman_active": true, "kinetic_energy": "Er 97%"}, {"frequency_cm-1": 124, "symmetry": "B3u (∥ a)", "relative_intensity": 11, "raman_active": false, "kinetic_energy": "P 64%, Er 33%"}, {"frequency_cm-1": 125, "symmetry": "B1u (∥ c)", "relative_intensity": 0, "raman_active": false, "kinetic_energy": "P 55%, Er 44%"}, {"frequency_cm-1": 129, "symmetry": "B2u (∥ b)", "relative_intensity": 0, "raman_active": false, "kinetic_energy": "P 92%"}, {"frequency_cm-1": 130, "symmetry": "Au", "relative_intensity": null, "raman_active": false, "kinetic_energy": "P 89%"}, {"frequency_cm-1": 131, "symmetry": "Ag", "relative_intensity": null, "raman_active": true, "kinetic_energy": "Er 99%"}, {"frequency_cm-1": 205, "symmetry": "B1u (∥ c)", "relative_intensity": 96, "raman_active": false, "kinetic_energy": "P 39%, S 34%, Er 27%"}, {"frequency_cm-1": 221, "symmetry": "Ag", "relative_intensity": null, "raman_active": true, "kinetic_energy": "S 84%"}, {"frequency_cm-1": 221, "symmetry": "B3u (∥ a)", "relative_intensity": 71, "raman_active": false, "kinetic_energy": "S 87%"}, {"frequency_cm-1": 226, "symmetry": "Au", "relative_intensity": null, "raman_active": false, "kinetic_energy": "P 82%, S 16%"}, {"frequency_cm-1": 232, "symmetry": "B2u (∥ b)", "relative_intensity": 0, "raman_active": false, "kinetic_energy": "P 97%"}, {"frequency_cm-1": 234, "symmetry": "B1g", "relative_intensity": null, "raman_active": true, "kinetic_energy": "P 98%"}, {"frequency_cm-1": 235, "symmetry": "B3g", "relative_intensity": null, "raman_active": true, "kinetic_energy": "P 99%"}, {"frequency_cm-1": 238, "symmetry": "B2u (∥ b)", "relative_intensity": 100, "raman_active": false, "kinetic_energy": "S 83%, Er 15%"}, {"frequency_cm-1": 238, "symmetry": "B1g", "relative_intensity": null, "raman_active": true, "kinetic_energy": "S 83%, Er 15%"}, {"frequency_cm-1": 242, "symmetry": "B3u (∥ a)", "relative_intensity": 1, "raman_active": false, "kinetic_energy": "S 45%, P 41%"}, {"frequency_cm-1": 246, "symmetry": "Ag", "relative_intensity": null, "raman_active": true, "kinetic_energy": "S 52%, P 44%"}, {"frequency_cm-1": 248, "symmetry": "Ag", "relative_intensity": null, "raman_active": true, "kinetic_energy": "S 89%"}, {"frequency_cm-1": 248, "symmetry": "B2g", "relative_intensity": null, "raman_active": true, "kinetic_energy": "S 93%"}, {"frequency_cm-1": 249, "symmetry": "B1u (∥ c)", "relative_intensity": 1, "raman_active": false, "kinetic_energy": "S 97%"}, {"frequency_cm-1": 251, "symmetry": "B3u (∥ a)", "relative_intensity": 1, "raman_active": false, "kinetic_energy": "S 79%, P 18%"}, {"frequency_cm-1": 252, "symmetry": "B3g", "relative_intensity": null, "raman_active": true, "kinetic_energy": "P 99%"}, {"frequency_cm-1": 252, "symmetry": "B1g", "relative_intensity": null, "raman_active": true, "kinetic_energy": "P 99%"}, {"frequency_cm-1": 256, "symmetry": "B2g", "relative_intensity": null, "raman_active": true, "kinetic_energy": "P 86%"}, {"frequency_cm-1": 259, "symmetry": "B3g", "relative_intensity": null, "raman_active": true, "kinetic_energy": "S 94%"}, {"frequency_cm-1": 262, "symmetry": "B3u (∥ a)", "relative_intensity": 26, "raman_active": false, "kinetic_energy": "S 92%"}, {"frequency_cm-1": 265, "symmetry": "Au", "relative_intensity": null, "raman_active": false, "kinetic_energy": "S 79%, P 17%"}, {"frequency_cm-1": 265, "symmetry": "B1u (∥ c)", "relative_intensity": 5, "raman_active": false, "kinetic_energy": "S 55%, P 45%"}, {"frequency_cm-1": 270, "symmetry": "Ag", "relative_intensity": null, "raman_active": true, "kinetic_energy": "S 98%"}, {"frequency_cm-1": 273, "symmetry": "Ag", "relative_intensity": null, "raman_active": true, "kinetic_energy": "S 54%, P 41%"}, {"frequency_cm-1": 275, "symmetry": "B1u (∥ c)", "relative_intensity": 0, "raman_active": false, "kinetic_energy": "S 94%"}, {"frequency_cm-1": 275, "symmetry": "B2g", "relative_intensity": null, "raman_active": true, "kinetic_energy": "S 93%"}, {"frequency_cm-1": 275, "symmetry": "B3u (∥ a)", "relative_intensity": 2, "raman_active": false, "kinetic_energy": "S 73%, P 25%"}, {"frequency_cm-1": 278, "symmetry": "B2g", "relative_intensity": null, "raman_active": true, "kinetic_energy": "S 82%"}, {"frequency_cm-1": 286, "symmetry": "Au", "relative_intensity": null, "raman_active": false, "kinetic_energy": "S 93%"}, {"frequency_cm-1": 287, "symmetry": "B3g", "relative_intensity": null, "raman_active": true, "kinetic_energy": "S 94%"}, {"frequency_cm-1": 308, "symmetry": "B1u (∥ c)", "relative_intensity": 0, "raman_active": false, "kinetic_energy": "S 97%"}, {"frequency_cm-1": 309, "symmetry": "B2g", "relative_intensity": null, "raman_active": true, "kinetic_energy": "S 94%"}, {"frequency_cm-1": 312, "symmetry": "B1g", "relative_intensity": null, "raman_active": true, "kinetic_energy": "S 98%"}, {"frequency_cm-1": 314, "symmetry": "B2u (∥ b)", "relative_intensity": 1, "raman_active": false, "kinetic_energy": "S 96%"}, {"frequency_cm-1": 359, "symmetry": "B2g", "relative_intensity": null, "raman_active": true, "kinetic_energy": "P 99%", "motion": "stretches P–P"}, {"frequency_cm-1": 359, "symmetry": "Ag", "relative_intensity": null, "raman_active": true, "kinetic_energy": "P 99%", "motion": "stretches P–P"}, {"frequency_cm-1": 390, "symmetry": "B2g", "relative_intensity": null, "raman_active": true, "kinetic_energy": "P 100%", "motion": "stretches P–P"}, {"frequency_cm-1": 390, "symmetry": "Ag", "relative_intensity": null, "raman_active": true, "kinetic_energy": "P 100%", "motion": "stretches P–P"}, {"frequency_cm-1": 396, "symmetry": "B1u (∥ c)", "relative_intensity": 0, "raman_active": false, "kinetic_energy": "P 100%", "motion": "stretches P–P"}, {"frequency_cm-1": 396, "symmetry": "B3u (∥ a)", "relative_intensity": 0, "raman_active": false, "kinetic_energy": "P 100%", "motion": "stretches P–P"}, {"frequency_cm-1": 409, "symmetry": "B1g", "relative_intensity": null, "raman_active": true, "kinetic_energy": "P 100%", "motion": "stretches P–P"}, {"frequency_cm-1": 409, "symmetry": "B3g", "relative_intensity": null, "raman_active": true, "kinetic_energy": "P 100%", "motion": "stretches P–P"}]}, "ground_state": {"method": "r²SCAN", "program": "our DFT code", "energy_above_hull_meV_per_atom": 0, "magnetic_order_without_4f_moments": "none"}, "notes_on_the_results": {"notes": ["The second strongest line, at 205 cm⁻¹, is 96% as strong as the strongest, so a small error could make them change places.", "The Born charges, as means over directions and each element's atoms, are 3.61 for Er, −1.08 for P and −2.53 for S. A line's dipole needn't follow from the mean Born charges, since their principal values run from −1.53 to −0.33 for P.", "The remaining notes are on the crystal's structure and ground state.", "Learned potentials relaxed some other structures of this formula and put them higher, and DFT didn't calculate them, so one may still be lower.", "In r²SCAN, a gap as narrow as this crystal's is often half the real one, or less."]}, "run_times": {"this_property": ["Our DFT code, r²SCAN DFPT Γ-point phonons, permittivity and Born charges with their ground state (24 atoms, 100 k-points, 1,536-point k-mesh for the field's response in a reduced basis): 25 min on 16 vCPUs (Intel Xeon)."]}}